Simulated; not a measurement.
{"formula": "Ag3InTiSe4", "space_group": "P-43m", "property": "piezoelectric response", "method": {"name": "r²SCAN+rVV10, from the Berry phases and stresses of strained cells, the Born charges and the vibrations at Γ, at 0 K, with the response to a field in r²SCAN", "program": "dft", "known_error": "In our tests of r²SCAN on three crystals like wurtzite, d₃₃ was 2 to 20% from the measured one, and a soft crystal's coefficients, or those whose electrons' and atoms' parts largely cancel, can be much further off."}, "notes": ["The coefficients are the independent ones of one domain, in Voigt's notation, with x along a and y in the plane of a and b. e is for a held strain, and d for a free crystal. Both change sign in the inverted crystal.", "The remaining notes are on the crystal's structure and ground state.", "r²SCAN+rVV10 puts Cu's and Ag's filled d levels too high, so such a compound's gap is typically 0.6 to 1.1 eV too narrow, and can close."], "values": {"largest_longitudinal_e_C_per_m2": null, "largest_longitudinal_d_pC_per_N": null, "largest_shear_d_pC_per_N": null, "size_of_hydrostatic_d_pC_per_N": null, "largest_longitudinal_g_mV_m_per_N": null, "largest_thickness_coupling_k2_percent": null, "largest_shear_thickness_coupling_k2_percent": null, "largest_clamped_film_e31f_C_per_m2": null, "largest_harvesting_figure_GPa": null, "e_C_per_m2": null, "d_pC_per_N": null}, "structure": {"cell": {"a": 6.29}, "sites": [["Ag", "3c", 0, 0.5, 0.5], ["In", "1a", 0, 0, 0], ["Ti", "1b", 0.5, 0.5, 0.5], ["Se", "4e", 0.2763, 0.2763, 0.2763]], "relaxed_in": "r²SCAN+rVV10", "starting_structure": "a calculated one from the Open Quantum Materials Database"}, "ground_state": {"method": "r²SCAN+rVV10", "program": "dft", "energy_above_hull_meV_per_atom": 162, "magnetic_order": "none"}, "notes_on_the_results": {"notes": ["No reliable coefficients were found. With the atoms free, the lowest eigenvalue of the elastic constants, which counts a shear's constant twice, is −4.3 GPa. That rests on the vibration at 56 cm⁻¹, a small error in which would change it greatly, so the calculation can't tell whether the crystal is mechanically stable. The lowest eigenvalue belongs to the strain ε₆, with x along a and y in the plane of a and b. What the strained cells gave in r²SCAN+rVV10 follows. Those numbers are for a cell that is held in this shape, and don't count as results. Elastic constants, with the atoms free and no field: C₁₁ = 53.4, C₁₂ = 28.6 and C₄₄ = −2.2 GPa. Piezoelectric stress coefficient: e₁₄ = −0.03 C/m²."]}, "run_times": {"this_property": ["r²SCAN+rVV10 finite-difference Γ-point phonons with their ground state (9 atoms, 54 k-points): 34 s on 16 vCPUs (Intel Xeon).", "r²SCAN DFPT permittivity and Born charges with their ground state (9 atoms, 54 k-points, further k-points of its own for the field's response): 51 s on 4 vCPUs (Intel Xeon).", "r²SCAN+rVV10 single point with Berry-phase polarisation, 3 runs (9 atoms, 6×6×6 k-mesh): 17 to 62 s each on 4 vCPUs (Intel Xeon), summing to 2.3 min.", "Together these used 22 vCPU-minutes."]}}